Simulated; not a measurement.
{"formula": "Ba5RhAu", "space_group": "C2/c", "property": "Bader charges", "method": {"name": "r²SCAN, with Bader's analysis of the density", "program": "our DFT code", "known_error": "In our tests on over 100 crystals, our DFT code's and VASP's mean charges of an element differed by 0.01 e in the median, and by about 0.3 e at most, in perchlorates, where our DFT code's match a calculation with all the electrons."}, "notes": ["Sites are numbered by element in the order of the structure's list, and are given only where an element's atoms differ by 0.05 e or more.", "A Bader charge is not an oxidation state: in a salt it's usually smaller, and in an alloy it also counts how the atoms share the space.", "Our own script averages the atoms' charges, and gives any maximum of the density on a bond between two like atoms of a non-metal or metalloid to those atoms.", "Electrons between the atoms, as in an electride, count as an atom's unless the density has a maximum there.", "The values leave out spin–orbit coupling."], "structure": {"cell": {"a": 11.904, "b": 10.353, "c": 11.85, "beta": 110.16}, "sites": [["Ba", "4e", 0, 0.738, 0.25], ["Ba", "8f", 0.1097, 0.3085, 0.1464], ["Ba", "8f", 0.1928, 0.0282, 0.5106], ["Rh", "4c", 0.25, 0.25, 0], ["Au", "4e", 0, 0.0545, 0.25]], "relaxed_in": "r²SCAN", "starting_structure": "a calculated one from the Alexandria database"}, "values": {"mean_charges_e": {"Ba": 0.73, "Rh": -1.94, "Au": -1.71}, "charges_of_unlike_sites_e": {"Ba1": 0.87, "Ba2": 0.67, "Ba3": 0.72}, "mean_basin_volumes_Å3": {"Ba": 48.6, "Rh": 45.0, "Au": 54.7}}, "ground_state": {"method": "r²SCAN", "program": "our DFT code", "energy_above_hull_meV_per_atom": 70, "magnetic_order": "none"}, "run_times": {"this_property": ["Our DFT code, r²SCAN single point with Bader charges (14 atoms, 147 k-points): 39 s on 16 vCPUs (Intel Xeon)."]}}